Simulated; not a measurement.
{"formula": "LaCr(PO4)2", "space_group": "P-3", "property": "band gap and magnetic moments under pressure", "method": {"name": "r²SCAN+U (U = 1 eV on Cr), from cells of slightly less and more volume with the shape and atoms relaxed, at 0 K", "program": "dft", "known_error": "In our tests of r²SCAN on nine mostly stiff crystals without moments, the gap's dE/d ln V was on average 1.0 eV from the measured one and its dE/dP 7 meV per GPa, though a soft crystal's error per GPa can be many times that, and those tests say nothing of a magnet's slopes."}, "notes": ["The remaining notes are on the crystal's structure and ground state.", "In our tests on oxides, the gap in r²SCAN with a U missed measured ones by 0.5 eV on average, and was about as often too wide as too narrow.", "r²SCAN+U can choose the wrong magnetic order, or give one to a crystal that really has none."], "caution": "Some of these results are doubtful; see the notes after them.", "values": {"gap_slope_with_pressure_meV_per_GPa": 51.0, "gap_slope_with_log_volume_eV": -3.42, "least_direct_gap_slope_with_log_volume_eV": null, "log_moment_slope_with_log_volume": 0.03, "hydrostatic_bulk_modulus_GPa": 66.9}, "structure": {"cell": {"a": 4.886, "c": 6.914}, "sites": [["La", "1a", 0, 0, 0], ["Cr", "1b", 0, 0, 0.5], ["P", "2d", "1/3", "2/3", 0.2526], ["O", "2d", "1/3", "2/3", 0.0306], ["O", "6g", 0.0743, 0.3374, 0.3174]], "relaxed_in": "r²SCAN+U (U = 1 eV on Cr)", "starting_structure": "a calculated one from the Alexandria database"}, "ground_state": {"method": "r²SCAN+U", "program": "dft", "energy_above_hull_meV_per_atom": 21, "band_gap_eV": 3.8, "magnetic_order": "ferromagnetic", "kind_of_order_is_decided_in_this_method": false}, "notes_on_the_results": {"notes": ["With 2% less and more volume (steps of 0.02 in ln V), and the shape and atoms relaxed, in the same magnetic order, the pressure changes by +1.42 and −1.26 GPa, which is a bulk modulus of 66.9 GPa. Each 1% of volume changes a by 0.48% and c by 0.04%.", "The r²SCAN+U gap changes by +65 meV when squeezed and by −72 meV when stretched, so dE/d ln V is −3.42 eV and dE/dP is 51.0 meV per GPa.", "The least direct gap changes by +77 meV when squeezed and by −86 meV when stretched. Those make no single slope. The squeezed side alone gives a dE/d ln V of −3.85 eV and the stretched side −4.31, and neither counts as a result.", "The integral of the spin density's size, which is 0.26 μB per atom, changes by −0.05% when squeezed and by +0.05% when stretched, so d ln m/d ln V is 0.03. The net moment doesn't change.", "The remaining notes are on the crystal's structure and ground state.", "The magnetic order is undecided, since the lowest states are too close to rank with confidence.", "The gap depends on the order: in r²SCAN+U and on the same k-points, another state, with opposed spins and no net moment, has a gap that is 0.13 eV wider."]}, "run_times": {"this_property": ["r²SCAN+U relaxation in a fixed cell, 5 runs (12 atoms, 288 k-points, spin-polarised): from 11 s (3 steps) to 19 s (5 steps) on 16 vCPUs (AMD EPYC), summing to 77 s.", "r²SCAN+U single point with band energies, 3 runs (12 atoms, 288 k-points, spin-polarised): from 9 s (bands at 33 k-points) to 12 s (bands at 52 k-points) on 16 vCPUs (AMD EPYC), summing to 31 s.", "Together these used 29 vCPU-minutes."]}}